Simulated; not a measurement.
{"formula": "AuF", "space_group": "P2_1/m", "property": "Mössbauer parameters", "of": {"nucleus": "197Au"}, "method": {"name": "r²SCAN+rVV10", "program": "dft", "known_error": "Those of linear gold(I) were 11 to 38% too small, and those of square-planar gold(III) up to 1.9 mm/s off, most of all where the measured one is near zero."}, "notes": ["Spin–orbit coupling is left out, which can move the gradients at and beside Au. In our tests it moved some heavy elements' by next to nothing, and Bi's in Bi₂Se₃ by over half."], "caution": "The crystal's structure or ground state is in some doubt; see the notes after the results.", "structure": {"cell": {"a": 3.151, "b": 3.327, "c": 5.586, "beta": 93.24}, "sites": [["Au", "2e", 0.1073, 0.25, 0.3462], ["F", "2e", 0.7275, 0.25, 0.8706]], "relaxed_in": "r²SCAN+rVV10", "starting_structure": "a calculated one from the Open Quantum Materials Database"}, "values": {"sites": {"Au": {"isomer_shift_mm_per_s": null, "quadrupole_splitting_mm_per_s": 0.41, "Vzz_1e21_V_per_m2": 3.89, "asymmetry": 0.11, "Vzz_axis": "along b"}}}, "ground_state": {"method": "r²SCAN+rVV10", "program": "dft", "energy_above_hull_meV_per_atom": 36, "magnetic_order": "none"}, "notes_on_the_results": {"notes": ["The parameters are for atoms at rest. Velocities are for the γ ray of 77.3 keV. The splitting has the sign of eQVzz, for the ground level's tabulated quadrupole moment Q of +547 mb (Stone, IAEA, INDC(NDS)-0833, 2021).", "At Au the isomer shift comes out as −0.14 mm/s.", "By Löwdin's projections in the DFT code, Au's d orbitals hold 9.43 electrons, and dxy + dx²−y² − (dxz + dyz)/2 − dz² is +0.21, with z along the axis of Vzz. These counts move charge from anions to cations, so they compare only between sites with like neighbours, and to about 0.03 electron. A positive imbalance makes Vzz more positive, but uneven p orbitals, which aren't counted, often outweigh it.", "The isomer shift is against a source in Pt, from the density at the nucleus by a straight line that is fitted to the measured shifts of 12 sites. It misses those by nearly a fifth of their range, so the shift isn't given as a value.", "The remaining notes are on the crystal's structure and ground state.", "The ground state's bands, in r²SCAN+rVV10, touch or overlap only slightly, and that functional can close a real gap."]}, "run_times": {"this_property": ["r²SCAN+rVV10 single point with electric field gradients (4 atoms, 17,280 k-points): 78 s on 16 vCPUs (Intel Xeon).", "r²SCAN+rVV10 single point with electric field gradients on a coarser k-mesh as a check (4 atoms, 6,688 k-points): 28 s on 4 vCPUs (Intel Xeon).", "r²SCAN+rVV10 single point (4 atoms, 3,600 k-points): 17 s on 16 vCPUs (AMD EPYC).", "Together these used 27 vCPU-minutes."]}}